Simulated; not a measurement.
{"title": "Re dissolved in Hf", "series": ["Guests in Hf, on the host's site", "Re in elemental metals, on the host's site"], "method": "Plane-wave PAW DFT in our DFT code, in a neutral periodic cell of the ideal crystal, of fixed size, at 0 K, with no zero-point energy or spin–orbit coupling. The learned potential PET-MAD-S 1.6 proposed starting structures, and gives none of the values. r²SCAN relaxed them with quicker settings: a 2×2×2 k-mesh, a smearing of 0.2 eV, coarser grids, larger cores for a host's late metals, and plane waves that fade out around 390 eV. r²SCAN's energies are single points at those structures, on a 5×5×5 mesh (interpolated from a coarser one) with that cutoff at 450 eV and a search for lower electronic and magnetic states, and are extrapolated from a smearing of 0.1 eV to none. PBEsol, RPBE and optB86b-vdW gave single points on the coarse mesh, with spin only where r²SCAN has moments and with those structures stretched to each one's own lattice, and take r²SCAN's correction for the mesh.", "definitions": "A solution energy is that of putting one guest atom in the crystal, and is positive where that costs energy. The guest comes from hexagonal close-packed Re. A removed host atom joins the host. A relaxation volume is by how much the defect would swell the crystal at a fixed shape (which the bulk modulus also assumes), from the cell's pressure. The strain energy is roughly what that swelling would take off the solution energy, and hasn't been taken off. A route's highest saddle includes the making of any vacancy, and so is its activation energy in equilibrium, along its easiest direction. Routes and sites that aren't listed aren't compared, and may be lower.", "known_errors": "These solution energies haven't been checked against measurements. In metals, solutes' activation energies by vacancies were on average 6% off the measured ones, and their differences 74%. That misses our mark for the differences. In tests, a final mesh 1.6 times as dense moved 9 solution energies by 0.03 eV on average (0.9% of their size, and 0.06 eV at most). Cells of twice the size moved 15 solution energies by 0.05 eV on average (1.4% of their size, and 0.19 eV at most). VASP in our DFT code's place moved 9 solution energies by 0.01 eV on average (0.3% of their size, and 0.03 eV at most).", "host": {"name": "Hf", "structure": "hexagonal close-packed", "space_group": "P6_3/mmc (194)", "r²SCAN lattice constants, Å": [3.199, 3.199, 5.047], "r²SCAN bulk modulus, GPa": 110, "supercell": "96 sites, at least 12.79 Å from their images"}, "sites": {"on the Hf site": {"solution energy, eV": {"r²SCAN": 0.83, "PBEsol": 0.87, "RPBE": 0.85, "optB86b-vdW": 0.79}, "agreement": "r²SCAN, PBEsol, RPBE and optB86b-vdW put it from 0.79 to 0.87 eV, a spread of 10% of r²SCAN's value.", "in r²SCAN": {"guest's nearest atoms' distances, Å": {"Hf": [2.74, 2.74, 2.91, 2.91, 2.91, 2.91, 3.26, 3.27, 3.45, 3.45]}, "guest's moment, μB": 0.0, "relaxation volume, Å³": -8.0, "those distances in the perfect crystal, Å": {"Hf": [3.13, 3.13, 3.13, 3.13, 3.13, 3.13, 3.2, 3.2, 3.2, 3.2, 3.2, 3.2]}, "guest's distance from the site, Å": 0.58, "largest move of a host atom, Å": 0.12, "strain energy of the fixed cell, eV": 0.01, "atoms around the guest (x y z from it, Å)": "Hf -1.60 -2.22 0.00; Hf 1.60 -2.23 0.00; Hf 1.56 -0.29 2.44; Hf 1.56 -0.29 -2.44; Hf -1.56 -0.29 -2.44; Hf -1.56 -0.29 2.44; Hf 3.20 0.62 0.00; Hf -3.21 0.62 0.00; Hf 0.00 2.38 2.49; Hf 0.00 2.38 -2.49"}}}, "compared": {"each route's highest saddle over the guest on its lowest site, eV": {"by vacancies": {"r²SCAN": 3.33, "PBEsol": 3.11, "RPBE": 3.0, "optB86b-vdW": 3.06}}}, "run_times": ["r²SCAN relaxation of the perfect supercell, in our DFT code (96 atoms): 105 s on 16 vCPUs (AMD EPYC).", "r²SCAN single points at the full cutoff, on the fine mesh with a search for lower electronic states, and on the coarse mesh, in our DFT code (96 atoms): 726 s on 32 vCPUs (AMD EPYC).", "single points in PBEsol, RPBE, optB86b-vdW, in our DFT code (96 atoms): 351 s on 8 vCPUs (AMD EPYC).", "relaxations of a reference crystal or molecule in each functional, in our DFT code, 4 runs (2 atoms): 7 to 24 s each on 8 vCPUs (AMD EPYC).", "a search for single sites' forms with the learned potential PET-MAD-S 1.6, which only proposes structures (96 atoms): 61 s on 4 vCPUs (Intel Xeon).", "r²SCAN relaxations of one site, in our DFT code (96 atoms): 628 s on 8 vCPUs (AMD EPYC 9755).", "r²SCAN single points at the full cutoff, on the fine mesh with a search for lower electronic states, and on the coarse mesh, in our DFT code (96 atoms): 58 s on one H100.", "single points in PBEsol, RPBE, optB86b-vdW, in our DFT code (96 atoms): 15 s on one H100."]}